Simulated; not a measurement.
{"step": "SiHN(CH3)2* → N(CH3)2* + SiH*", "face": "MnP-type RhSi(011)", "about": "Part of a network of reactions for the thermal atomic layer deposition of RhSi on itself. The slab was cut from the crystal at rev-vdW-DF2's lattice (a = 5.570, b = 3.107, c = 6.393 Å), and is 7.0 Å thick, with its lowest 50% of atoms held and Si outermost. In rev-vdW-DF2 it had the lowest surface energy of 38 endings of 9 low-index faces that aren't polar, each in its smallest cell, at chemical potentials midway between those of the film's equilibria with its two neighbouring solids. In rev-vdW-DF2's tests of this slab with Cl, CO and an adatom, a finer k-mesh than the energies' moved an energy of adsorption by up to 0.02 eV (1.2%), and more held layers by 0.05 eV (3.8%), where the percentages are of those energies' mean size. The film is taken to be this form of the crystal, though it may grow in another, or be amorphous.", "method": "Plane-wave PAW DFT in our DFT code. rev-vdW-DF2 made the structures and vibrations, from starts that learned potentials proposed, and r²SCAN+rVV10, optB88-vdW and RPBE are single points on those structures. optB88-vdW is close kin to rev-vdW-DF2, so their agreement shows little, and RPBE has no dispersion, so it binds large fragments too weakly. A star marks what is adsorbed. Each fragment is alone in its cell on a clean face, where a film that grows is crowded and rough. Energies are electronic, with no zero-point energy unless they say so. The slab is Rh48Si48, with its lowest 48 atoms held, in a cell of 1.58 nm² by 25 Å, with a dipole correction. Its k-mesh is 2×2 shifted for structures and 2×2 shifted for energies, which are extrapolated from a Gaussian smearing of 0.2 eV. Each energy had a search for lower electronic states. rev-vdW-DF2's also tested for a magnet, and the other methods have spin only where it found one. Wavenumbers are with the slab held still, so by the reduced mass the stretch of a bond to one of its atoms is too low, by up to about half where that atom is much the lighter. Reactants and products are each at their lowest found, and apart, from runs that aren't among those timed here. Atoms count as bonded within 1.22 times the sum of their covalent radii plus 0.1 Å, and hollows of different stacking aren't told apart.", "search": "The learned potential PET-MAD began 18 scans and 40 guesses with the bonds half made, and refined the lowest, which it also tried at 24 other places. Another learned potential climbed from 32 copies of the lowest tops. DFT tried 2 of the lowest paths, and a lower one may exist. Moves between sites and conformers are taken to be faster than the step. One calculator jumped between all these structures, which is the likely cause of any warning on its trajectory's energy.", "known_errors": ["Against 15 barriers of small molecules on Ru, Rh, Ir and NiAl, derived from measurements (three are those of functionals that match molecular beams, one of them RPBE), the mean absolute error was 0.41 eV (46% of the mean size) in rev-vdW-DF2, 0.50 (55%) in r²SCAN+rVV10, 0.35 (39%) in optB88-vdW and 0.16 (18%) in RPBE. On average rev-vdW-DF2 put the 7 from the gas 0.56 eV (77%) too low, the 5 splittings on the surface 0.29 eV (31%) too low and the 3 recombinations 0.28 eV (22%) too high. In rev-vdW-DF2, 29 differences between them of over 0.2 eV (0.87 on average) were 58% off, and 86% had the right sign. So rev-vdW-DF2 missed our pass mark (0.2 eV and 25%, with differences under 50% off and 85% right in sign). RPBE met it. Trends between faces are barely tested. No measured case had a halogen, a precursor or a large ligand, or was on Mo or a silicide.", "A random 162 steps were searched again on PET-MAD alone, about three times as hard and from another seed. In rev-vdW-DF2 its top was over 0.1 eV lower (about 14% of a typical barrier) in 24, and that much higher in 11. Only 10 of the lower ones were converged saddles that lead to the products, and those were at most 0.5 eV lower.", "As a test of the program alone, VASP made r²SCAN+rVV10 single points on the same structures for 1099 steps of smaller fragments without spin. Its barriers differed from our DFT code's by a mean 0.004 eV (0.6% of their mean size), and by at most 0.03."], "outcome": "The top is a saddle that was converged on DFT's forces, with a negative curvature along its mode. DFT relaxations from its two sides gave the structures before and after it. Those could stop at 0.05 eV/Å, so either may be a shelf and no true minimum.", "top_above_the_reactants_eV": {"rev-vdW-DF2": 0.55, "r²SCAN+rVV10": 0.58, "optB88-vdW": 0.57, "RPBE": 0.36, "range": "0.22 eV, 43% of their mean size (0.03 eV without RPBE)"}, "reaction_energy_eV": {"rev-vdW-DF2": 0.56, "r²SCAN+rVV10": 0.6, "optB88-vdW": 0.54, "RPBE": 0.22, "range": "0.38 eV, 79% of their mean size (0.06 eV without RPBE)", "signs": "agree"}, "rates": {"about": "By transition-state theory, at kT/h over the highest in free energy of the top and the two sides, with no tunnelling, diffusion or count of equivalent paths. Where two fragments meet, a constant is per site, and is to be multiplied by both coverages. The adsorbate's atoms vibrate harmonically on a rigid slab, with imaginary modes and those under 50 cm⁻¹ raised to that, which understates the entropy of what is loosely bound.", "°C": [200, 300, 400], "forward": {"rev-vdW-DF2_zero_point_change_to_the_top_eV": -0.06, "rev-vdW-DF2_prefactor_over_the_top_at_300_°C_per_s": "2.4e+13", "log10_rate_constant_per_s": {"rev-vdW-DF2": [8.1, 9.1, 9.8], "r²SCAN+rVV10": [7.8, 8.8, 9.6], "optB88-vdW": [7.8, 8.8, 9.6], "RPBE": [10.1, 10.7, 11.2], "range": [2.3, 1.9, 1.6], "range_without_RPBE": [0.3, 0.3, 0.2]}}, "backward": {"rev-vdW-DF2_zero_point_change_to_the_top_eV": 0.01, "rev-vdW-DF2_prefactor_over_the_top_at_300_°C_per_s": "8.6e+11", "log10_rate_constant_per_s": {"rev-vdW-DF2": [12.0, 12.0, 12.0], "r²SCAN+rVV10": [12.0, 12.0, 12.0], "optB88-vdW": [11.4, 11.5, 11.6], "RPBE": [10.3, 10.5, 10.8], "range": [1.7, 1.5, 1.2], "range_without_RPBE": [0.6, 0.5, 0.4]}}}, "in_rev-vdW-DF2": {"apart": {"SiHN(CH3)2*": "N to 1 Si; Si to 2 Rh and 1 Si", "N(CH3)2*": "N to 1 Si", "SiH*": "Si to 4 Rh and 2 Si"}, "along_the_path": {"before": {"eV_against_the_top_on_the_structures_mesh": -0.26, "parting_N5–Si10_Å": 1.95, "bonded": "N to 1 Si; Si to 2 Rh and 1 Si"}, "top": {"eV_against_the_top_on_the_structures_mesh": 0.0, "parting_N5–Si10_Å": 2.65, "bonded": "N to 1 Si; Si to 3 Rh and 2 Si"}, "after": {"eV_against_the_top_on_the_structures_mesh": -0.19, "parting_N5–Si10_Å": 3.74, "bonded": "N to 1 Si; Si to 3 Rh and 2 Si"}}, "at_the_top": {"bonds_to_the_slab_Å": {"N5–Si(s)": [1.79], "Si10–Rh(s)": [2.3, 2.38, 2.93], "Si10–Si(s)": [2.66, 2.75]}, "own_bonds_Å": {"C1–N5": 1.46, "N5–C6": 1.46, "Si10–H11": 1.5}, "bader_charge_e": -0.04, "bader_charges_e": {"C1": 0.32, "N5": -1.38, "C6": 0.32, "Si10": 1.23}, "work_function_eV": {"clean": 4.84, "with_it": 4.35}, "d_band_centre_of_the_bonded_atoms_when_clean_eV": -2.07, "largest_move_of_a_slab_atom_Å": 0.3, "wavenumbers_cm-1": "126i 82 92 109 180 196 229 283 292 299 341 460 502 570 923 1026 1069 1119 1131 1221 1380 1404 1415 1430 1433 1450 2075 2892 2899 2951 2958 2993 3020", "structure_Å": "C1 0.00 0.00 2.81; H2 -0.60 0.19 3.72; H3 -0.52 -0.74 2.19; H4 0.97 -0.44 3.12; N5 0.19 1.25 2.07; C6 0.86 2.25 2.91; H7 0.28 2.39 3.84; H8 0.92 3.20 2.38; H9 1.88 1.93 3.18; Si10 -1.93 2.39 1.00; H11 -2.37 2.57 2.42; Si(s) 0.46 1.22 0.30; Si(s) -2.54 3.11 -1.49; Rh(s) -1.89 0.85 -0.71; Rh(s) -4.45 1.96 -0.45; Rh(s) -0.36 3.40 -0.48"}}, "run_times": ["a search for a fragment's poses with the learned potential PET-MAD (107 atoms): 839 s on 16 vCPUs (Intel Xeon).", "a search for a step's saddles with the learned potential PET-MAD (107 atoms): 611 s on 16 vCPUs (AMD EPYC).", "rev-vdW-DF2 search for a saddle and its ends in our DFT code, with the learned potential PET-MAD choosing the steps (107 atoms): 757 s on 16 vCPUs (AMD EPYC).", "rev-vdW-DF2 relaxation of a slab in our DFT code (96 atoms): 34 s on 16 vCPUs (AMD EPYC).", "rev-vdW-DF2 single point on a slab in our DFT code, with a search for lower electronic states, 3 runs (96 to 107 atoms): 30 to 1,172 s each on 16 vCPUs (AMD EPYC, Intel Xeon).", "r²SCAN+rVV10 single point on a slab in our DFT code, with a search for lower electronic states, 2 runs (96 to 107 atoms): 138 to 243 s each on 16 vCPUs (AMD EPYC, Intel Xeon).", "optB88-vdW single point on a slab in our DFT code, with a search for lower electronic states, 2 runs (96 to 107 atoms): 26 to 127 s each on 16 vCPUs (AMD EPYC, Intel Xeon).", "RPBE single point on a slab in our DFT code, with a search for lower electronic states, 2 runs (96 to 107 atoms): 19 to 37 s each on 16 vCPUs (AMD EPYC, Intel Xeon).", "searches for saddles and their ends with a learned potential, and not DFT (107 atoms): 10 s on one shared H100.", "rev-vdW-DF2 force constants of an adsorbate by finite differences in our DFT code, 2 runs (107 atoms): 905 to 1,240 s each on 16 vCPUs (AMD EPYC, Intel Xeon)."]}